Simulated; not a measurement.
{"formula": "CaGeF4", "space_group": "Amm2", "property": "spin–orbit splittings at the band edges", "method": {"name": "r²SCAN with spin–orbit coupling", "program": "dft", "known_error": "In our tests on 11 semiconductors with no atom heavier than tellurium, r²SCAN's split-off energies were typically 5% under the measured ones (in Carrier and Wei, arXiv:cond-mat/0403409), while its gaps are usually too narrow, and its spin splittings have had only one test against measurement (Sakano et al., arXiv:1205.3005)."}, "notes": ["The bands, and so the gap, were made self-consistent with spin–orbit coupling, with no atom moved.", "Coordinates of k are in the reciprocal axes of the conventional cell.", "The remaining notes are on the crystal's structure and ground state.", "The gap of a halide in r²SCAN is typically 25 to 35% too narrow, by our tests."], "structure": {"cell": {"a": 5.389, "b": 5.519, "c": 5.682}, "sites": [["Ca", "2a", 0, 0, 0], ["Ge", "2b", 0.5, 0, 0.4354], ["F", "8f", 0.2461, 0.2309, 0.2675]], "relaxed_in": "r²SCAN", "starting_structure": "a calculated one from the Alexandria database"}, "values": {"r²SCAN_gap_without_the_coupling_eV": 4.32, "r²SCAN_gap_with_the_coupling_eV": 4.32, "valence_top_at": "zone-boundary point k = (0.5, 0, 1)", "conduction_bottom_at": "zone-boundary point k = (0.5, 0, 0)", "valence_spin_splitting_meV": 0, "valence_spin_splitting_coefficient_α_eV_Å": "under 0.05", "conduction_spin_splitting_meV": 0, "conduction_spin_splitting_coefficient_α_eV_Å": 0.07}, "ground_state": {"method": "r²SCAN", "program": "dft", "energy_above_hull_meV_per_atom": 149, "magnetic_order": "none"}, "notes_on_the_results": {"notes": ["Without the coupling, neither edge is a threefold level that lies clear of the other bands, so no split-off energy is given.", "Spins at the valence edge: the band's two branches lie within 1 meV of each other. Near the zone-boundary point k = (0.5, 0, 1) they have no splitting that is linear in k, or one with a coefficient under 0.05 eV Å. The fit gives about 0.005, which is too small to be resolved here.", "Spins at the conduction edge: the band's two branches lie within 1 meV of each other. Near the zone-boundary point k = (0.5, 0, 0) they part by 2αk, with a linear coefficient α of 0.07 eV Å along [1 0 0] and next to nothing across it. The spins keep mostly to one axis, along [0 1 0]. Their component along it makes up 100% of their squared length, with each direction of k weighted by its splitting squared. Rashba's pattern makes up 55% of the spins' squared length, with the same weights."]}, "run_times": {"this_property": ["r²SCAN+SOC single point with band energies (6 atoms, 96 k-points, with a search for the band edges over many further k-points): 15 s on 16 vCPUs (Intel Xeon)."]}}